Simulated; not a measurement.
{"step": "Ti(NH3)Br2* → TiBr2* + NH3*", "face": "TiN(100)", "about": "Part of a network of reactions for the thermal atomic layer deposition of TiN on itself. The slab was cut from the crystal at rev-vdW-DF2's lattice (a = 4.230 Å), and is 6.4 Å thick, with its lowest 50% of atoms held and N and Ti outermost. In rev-vdW-DF2 it had the lowest surface energy of 6 endings with the film's own formula, of 6 low-index faces that aren't polar, each in its smallest cell. In rev-vdW-DF2's tests of this slab with Cl, CO and an adatom, a finer k-mesh than the energies' moved an energy of adsorption by up to 0.03 eV (1.4%), a wider cell (where the site was the same) by 0.010 eV (0.5%), and more held layers by 0.12 eV (6.2%), where the percentages are of those energies' mean size. Its low work function can bring the program's warning of density in the vacuum, but 7.5 Å more vacuum moved the energies of NH₃, NH₂ and Br by under 0.001 eV (0.1% of their binding). Vibrations are taken on a rigid slab, so by the reduced mass the stretch of a bond to one of its N, other than H's, can be a quarter or more too low.", "method": "Plane-wave PAW DFT in our DFT code. rev-vdW-DF2 made the structures and vibrations, from starts that learned potentials proposed, and r²SCAN+rVV10, optB88-vdW and RPBE are single points on those structures. optB88-vdW is close kin to rev-vdW-DF2, so their agreement shows little, and RPBE has no dispersion, so it binds large fragments too weakly. A star marks what is adsorbed. Each fragment is alone in its cell on a clean face, where a film that grows is crowded and rough. Energies are electronic, with no zero-point energy unless they say so. The slab is Ti48N48, with its lowest 48 atoms held, in a cell of 1.07 nm² by 25 Å, with a dipole correction. Its k-mesh is 2×2 shifted for structures and 3×3 for energies, which are extrapolated from a Gaussian smearing of 0.2 eV. Each energy had a search for lower electronic states. rev-vdW-DF2's also tested for a magnet, and the other methods have spin only where it found one. Wavenumbers are with the slab held still, so by the reduced mass the stretch of a bond to one of its atoms is too low, by up to about half where that atom is much the lighter. Reactants and products are each at their lowest found, and apart, from runs that aren't among those timed here. Atoms count as bonded within 1.22 times the sum of their covalent radii plus 0.1 Å, and hollows of different stacking aren't told apart.", "search": "The learned potential PET-MAD began 18 scans and 40 guesses with the bonds half made, and refined the lowest, which it also tried at 24 other places. Another learned potential climbed from 32 copies of the lowest tops. DFT tried 1 of the lowest paths, and a lower one may exist. Moves between sites and conformers are taken to be faster than the step. One calculator jumped between all these structures, which is the likely cause of any warning on its trajectory's energy.", "known_errors": ["Against 15 barriers of small molecules on Ru, Rh, Ir and NiAl, derived from measurements (three are those of functionals that match molecular beams, one of them RPBE), the mean absolute error was 0.41 eV (46% of the mean size) in rev-vdW-DF2, 0.50 (55%) in r²SCAN+rVV10, 0.35 (39%) in optB88-vdW and 0.16 (18%) in RPBE. On average rev-vdW-DF2 put the 7 from the gas 0.56 eV (77%) too low, the 5 splittings on the surface 0.29 eV (31%) too low and the 3 recombinations 0.28 eV (22%) too high. In rev-vdW-DF2, 29 differences between them of over 0.2 eV (0.87 on average) were 58% off, and 86% had the right sign. So rev-vdW-DF2 missed our pass mark (0.2 eV and 25%, with differences under 50% off and 85% right in sign). RPBE met it. Trends between faces are barely tested. No measured case had a halogen, a precursor or a large ligand, or was on Mo or a silicide.", "In all 26 whole reactions that were checked against tabulated enthalpies (of metal halides, carbonyls and RuO₄), all four methods put the way from the gaseous precursor to the film too far uphill, by a mean 1.6 to 1.9 eV a molecule (47% to 57% of the mean size). Their spread doesn't show this error, and how it's shared among the steps is unknown.", "A random 162 steps were searched again on PET-MAD alone, about three times as hard and from another seed. In rev-vdW-DF2 its top was over 0.1 eV lower (about 14% of a typical barrier) in 24, and that much higher in 11. Only 10 of the lower ones were converged saddles that lead to the products, and those were at most 0.5 eV lower.", "As a test of the program alone, VASP made r²SCAN+rVV10 single points on the same structures for 1099 steps of smaller fragments without spin. Its barriers differed from our DFT code's by a mean 0.004 eV (0.6% of their mean size), and by at most 0.03."], "outcome": "The top is a saddle that was converged on DFT's forces, with a negative curvature along its mode. DFT relaxations from its two sides gave the structures before and after it. Those could stop at 0.05 eV/Å, so either may be a shelf and no true minimum.", "top_above_the_reactants_eV": {"rev-vdW-DF2": 0.23, "r²SCAN+rVV10": 0.12, "optB88-vdW": 0.23, "RPBE": 0.34, "range": "0.22 eV, 96% of their mean size (0.11 eV without RPBE)"}, "reaction_energy_eV": {"rev-vdW-DF2": 0.04, "r²SCAN+rVV10": 0.03, "optB88-vdW": 0.03, "RPBE": 0.14, "range": "0.11 eV, of values near zero (0.01 eV without RPBE)", "signs": "too near zero to tell"}, "rates": {"about": "By transition-state theory, at kT/h over the highest in free energy of the top and the two sides, with no tunnelling, diffusion or count of equivalent paths. Where two fragments meet, a constant is per site, and is to be multiplied by both coverages. The adsorbate's atoms vibrate harmonically on a rigid slab, with imaginary modes and those under 50 cm⁻¹ raised to that, which understates the entropy of what is loosely bound.", "°C": [200, 300, 400], "forward": {"rev-vdW-DF2_zero_point_change_to_the_top_eV": -0.03, "rev-vdW-DF2_prefactor_over_the_top_at_300_°C_per_s": "2.6e+12", "log10_rate_constant_per_s": {"rev-vdW-DF2": [10.3, 10.7, 10.9], "r²SCAN+rVV10": [11.4, 11.6, 11.7], "optB88-vdW": [10.2, 10.6, 10.9], "RPBE": [9.1, 9.7, 10.1], "range": [2.3, 1.9, 1.6], "range_without_RPBE": [1.2, 1.0, 0.8]}}, "backward": {"rev-vdW-DF2_zero_point_change_to_the_top_eV": -0.02, "rev-vdW-DF2_prefactor_over_the_top_at_300_°C_per_s": "1.5e+12", "log10_rate_constant_per_s": {"rev-vdW-DF2": [10.4, 10.7, 10.9], "r²SCAN+rVV10": [11.4, 11.5, 11.6], "optB88-vdW": [10.3, 10.6, 10.8], "RPBE": [10.3, 10.6, 10.9], "range": [1.1, 0.9, 0.8], "range_without_RPBE": [1.1, 0.9, 0.8]}}}, "in_rev-vdW-DF2": {"apart": {"Ti(NH3)Br2*": "Ti to 1 N and 4 Ti; Br to 1 Ti (×2)", "TiBr2*": "Ti to 1 N and 4 Ti; Br to 1 Ti (×2)", "NH3*": "N to 1 Ti"}, "along_the_path": {"before": {"eV_against_the_top_on_the_structures_mesh": -0.19, "parting_Ti1–N4_Å": 2.29, "bonded": "Ti to 1 N and 4 Ti; Br to 1 Ti (×2)"}, "top": {"eV_against_the_top_on_the_structures_mesh": 0.0, "parting_Ti1–N4_Å": 2.6, "bonded": "Ti to 1 N and 4 Ti; Br to 1 Ti (×2); N to 1 Ti"}, "after": {"eV_against_the_top_on_the_structures_mesh": -0.08, "parting_Ti1–N4_Å": 3.04, "bonded": "Ti to 1 N and 4 Ti; Br to 1 Ti (×2); N to 1 Ti"}}, "at_the_top": {"bonds_to_the_slab_Å": {"Ti1–N(s)": [1.91], "Ti1–Ti(s)": [2.92, 2.98, 2.98, 3.0], "Br2–Ti(s)": [2.84], "Br3–Ti(s)": [2.84], "N4–Ti(s)": [2.48]}, "own_bonds_Å": {"Ti1–Br2": 2.48, "Ti1–Br3": 2.48, "Ti1–N4": 2.6, "N4–H5": 1.03, "N4–H6": 1.03, "N4–H7": 1.03}, "bader_charge_e": -0.03, "bader_charges_e": {"Ti1": 1.31, "Br2": -0.67, "Br3": -0.67, "N4": -1.15, "H5": 0.38, "H6": 0.38, "H7": 0.39}, "work_function_eV": {"clean": 3.17, "with_it": 3.41}, "d_band_centre_of_the_bonded_atoms_when_clean_eV": 0.79, "moment_of_the_cell_μB": 1.26, "largest_move_of_a_slab_atom_Å": 0.13, "wavenumbers_cm-1": "79i 50 53 62 82 86 105 142 166 211 224 312 328 454 533 1133 1581 1586 3204 3354 3422", "structure_Å": "Ti1 0.00 0.00 1.93; Br2 2.29 0.44 2.77; Br3 -2.29 -0.47 2.77; N4 -0.50 2.51 2.39; H5 -1.30 2.25 2.98; H6 0.33 2.58 2.98; H7 -0.69 3.45 2.02; Ti(s) -2.18 -0.36 -0.07; Ti(s) 0.41 -2.07 -0.09; Ti(s) -0.44 2.21 -0.06; Ti(s) 2.15 0.51 -0.07; N(s) -0.02 0.07 0.02"}}, "run_times": ["a search for a fragment's poses with the learned potential PET-MAD (103 atoms): 361 s on 16 vCPUs (AMD EPYC).", "a search for a step's saddles with the learned potential PET-MAD (103 atoms): 1,971 s on 16 vCPUs (Intel Xeon).", "rev-vdW-DF2 search for a saddle and its ends in our DFT code, with the learned potential PET-MAD choosing the steps (103 atoms): 673 s on 16 vCPUs (AMD EPYC).", "rev-vdW-DF2 relaxation of a slab in our DFT code (96 atoms): 72 s on 16 vCPUs (Intel Xeon).", "rev-vdW-DF2 single point on a slab in our DFT code, with a search for lower electronic states, 2 runs (96 atoms): 53 to 339 s each on 16 vCPUs (AMD EPYC, Intel Xeon).", "r²SCAN+rVV10 single point on a slab in our DFT code, with a search for lower electronic states (96 atoms): 141 s on 16 vCPUs (AMD EPYC).", "optB88-vdW single point on a slab in our DFT code, with a search for lower electronic states (96 atoms): 53 s on 16 vCPUs (AMD EPYC).", "RPBE single point on a slab in our DFT code, with a search for lower electronic states (96 atoms): 125 s on 16 vCPUs (Intel Xeon).", "searches for saddles and their ends with a learned potential, and not DFT (103 atoms): 41 s on one shared H100.", "rev-vdW-DF2 single point on a slab in our DFT code, with a search for lower electronic states (103 atoms): 347 s on 32 vCPUs (Intel Xeon).", "r²SCAN+rVV10 single point on a slab in our DFT code, with a search for lower electronic states (103 atoms): 390 s on 32 vCPUs (AMD EPYC).", "optB88-vdW single point on a slab in our DFT code, with a search for lower electronic states (103 atoms): 230 s on 32 vCPUs (AMD EPYC).", "RPBE single point on a slab in our DFT code, with a search for lower electronic states (103 atoms): 195 s on 32 vCPUs (Intel Xeon).", "rev-vdW-DF2 force constants of an adsorbate by finite differences in our DFT code, 2 runs (103 atoms): 442 to 866 s each on 16 vCPUs (AMD EPYC)."]}